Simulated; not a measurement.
{"formula": "CrMnPt6", "space_group": "P4/mmm", "property": "electric field gradients and quadrupole couplings", "method": {"name": "r²SCAN", "program": "dft", "known_error": "These runs use the DFT code's usual PAW data, as the ground state did."}, "notes": ["The gradients are for atoms at rest. Vzz is the tensor's principal value of largest size. A coupling is the size of eQVzz/h, for the isotope's tabulated quadrupole moment Q (Stone, IAEA, INDC(NDS)-0833, 2021). A site's number counts its element's sites in the structure's order.", "Spin–orbit coupling is left out, which can move the gradients at and beside Pt. In our tests it moved some heavy elements' by next to nothing, and Bi's in Bi₂Se₃ by over half.", "The remaining notes are on the crystal's structure and ground state.", "r²SCAN puts the magnetic metals Cr, Fe and Co too low in energy beside many of their compounds, so one that has been made can seem unstable, most of all where that element is among its competing phases.", "r²SCAN can give a metal moments that are too large, or that the real one lacks, and can choose the wrong order."], "caution": "Some of these results are doubtful; see the notes after them.", "values": {"sites": {"Cr": {"Vzz_1e21_V_per_m2": null}, "Mn": {"Vzz_1e21_V_per_m2": 0.23, "asymmetry": 0.0, "isotope": "55Mn", "quadrupole_coupling_size_MHz": 1.82, "highest_NQR_line_MHz": 0.546}, "Pt1": {"Vzz_1e21_V_per_m2": -4.24, "asymmetry": 0.0, "Vzz_axis": "along c"}, "Pt2": {"Vzz_1e21_V_per_m2": -2.57, "asymmetry": 0.0, "Vzz_axis": "along c"}, "Pt3": {"Vzz_1e21_V_per_m2": -3.55, "asymmetry": 0.4, "Vzz_axis": "at right angles to c"}}}, "structure": {"cell": {"a": 3.903, "c": 7.826}, "sites": [["Cr", "1a", 0, 0, 0], ["Mn", "1b", 0, 0, 0.5], ["Pt", "1c", 0.5, 0.5, 0], ["Pt", "1d", 0.5, 0.5, 0.5], ["Pt", "4i", 0, 0.5, 0.2483]], "relaxed_in": "r²SCAN", "starting_structure": "a calculated one from the Materials Project"}, "ground_state": {"method": "r²SCAN", "program": "dft", "energy_above_hull_meV_per_atom": 4, "magnetic_order": "antiferromagnetic", "kind_of_order_is_decided_in_this_method": false}, "notes_on_the_results": {"notes": ["In 10²¹ V/m², Vzz comes out as +0.5 (asymmetry 0.00) at Cr. That isn't given as a value, since it changes much with the k-points.", "By Löwdin's projections in the DFT code, Pt1's d orbitals hold 8.96 electrons, and dxy + dx²−y² − (dxz + dyz)/2 − dz² is +0.05, with z along the axis of Vzz; Pt2's d orbitals hold 9.02 electrons, and dxy + dx²−y² − (dxz + dyz)/2 − dz² is +0.10, with z along the axis of Vzz; Pt3's d orbitals hold 8.99 electrons, and dxy + dx²−y² − (dxz + dyz)/2 − dz² is +0.07, with z along the axis of Vzz. These counts move charge from anions to cations, so they compare only between sites with like neighbours, and to about 0.03 electron. A positive imbalance makes Vzz more positive, but uneven p orbitals, which aren't counted, often outweigh it.", "The gradient at Pt1, Pt2 and Pt3 is what is left of large parts that cancel.", "At Mn, a coarser mesh of k-points may change the gradient by up to a quarter, or by 0.04 × 10²¹ V/m² where it is small.", "We haven't compared a gradient at Pt1, Pt2 and Pt3 with measurement, so the known error doesn't cover it.", "The gradients are those of the magnetic state, whose order, uneven filling of the orbitals or slight distortion can give a site a gradient or an asymmetry that the structure's symmetry forbids. Where it makes a site's atoms differ, the largest is given. Vzz runs from −3.55 to −3.23 at Pt3. An NQR line leaves out the hyperfine field of that order, which would split it.", "The remaining notes are on the crystal's structure and ground state.", "The magnetic order is undecided, since the lowest states are too close to rank with confidence.", "In its magnetic order, a distortion shifts atoms by up to 0.02 Å, which is averaged out in the structure that is given."]}, "run_times": {"this_property": ["r²SCAN single point with electric field gradients (16 atoms, 768 k-points, spin-polarised): 2.1 min on 16 vCPUs (Intel Xeon).", "r²SCAN single point with electric field gradients on a coarser k-mesh as a check (16 atoms, 392 k-points, spin-polarised): 3.3 min on 4 vCPUs (Intel Xeon).", "r²SCAN single point (16 atoms, 392 k-points, spin-polarised): 66 s on 16 vCPUs (AMD EPYC).", "Together these used 65 vCPU-minutes."]}}